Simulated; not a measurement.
{"formula": "TlCuHfS3", "space_group": "Cmcm", "property": "spin–orbit splittings at the band edges", "method": {"name": "r²SCAN with spin–orbit coupling", "program": "dft", "known_error": "In our tests on 11 semiconductors with no atom heavier than tellurium, r²SCAN's split-off energies were typically 5% under the measured ones (in Carrier and Wei, arXiv:cond-mat/0403409), while its gaps are usually too narrow, and its spin splittings have had only one test against measurement (Sakano et al., arXiv:1205.3005)."}, "notes": ["The bands, and so the gap, were made self-consistent with spin–orbit coupling, with no atom moved.", "The crystal has an inversion, which with time reversal keeps every level twofold, so no band's spins are split.", "Coordinates of k are in the reciprocal axes of the conventional cell.", "The remaining notes are on the crystal's structure and ground state.", "r²SCAN puts Cu's and Ag's filled d levels too high, so such a compound's gap is typically 0.6 to 1.1 eV too narrow, and can close."], "structure": {"cell": {"a": 3.704, "b": 14.248, "c": 9.76}, "sites": [["Tl", "4c", 0, 0.2578, 0.25], ["Cu", "4c", 0, 0.5398, 0.25], ["Hf", "4a", 0, 0, 0], ["S", "4c", 0, 0.9409, 0.25], ["S", "8f", 0, 0.3795, 0.5486]], "relaxed_in": "r²SCAN", "starting_structure": "a calculated one from the Materials Project"}, "values": {"r²SCAN_gap_without_the_coupling_eV": 1.05, "r²SCAN_gap_with_the_coupling_eV": 1.05, "valence_top_at": "zone-boundary point k = (0, 1, 0)", "conduction_bottom_at": "Γ", "valence_spin_splitting_meV": 0, "valence_spin_splitting_coefficient_α_eV_Å": 0, "conduction_spin_splitting_meV": 0, "conduction_spin_splitting_coefficient_α_eV_Å": 0}, "ground_state": {"method": "r²SCAN", "program": "dft", "energy_above_hull_meV_per_atom": 0, "magnetic_order": "none"}, "notes_on_the_results": {"notes": ["Without the coupling, neither edge is a threefold level that lies clear of the other bands, so no split-off energy is given."]}, "run_times": {"this_property": ["r²SCAN+SOC single point with band energies (12 atoms, 48 k-points, with a search for the band edges over many further k-points): 12 s on 16 vCPUs (AMD EPYC)."]}}